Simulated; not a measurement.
{"formula": "SmCrO3", "space_group": "Pnma", "property": "refractive index and optical absorption", "method": {"name": "r²SCAN+U by independent particles, moved to HSE06's gap, without excitons, local fields, phonons or spin–orbit coupling", "program": "our DFT code", "known_error": "We have no test on magnets or with 4f electrons held in the core, and in our tests on 54 other crystals with direct gaps over 1.2 eV, it missed the refractive index measured below the gap by 3% on average."}, "notes": ["In a magnet one shift for all transitions is crude, and those within an ion's own shell, which colour many such crystals, are missing. The 4f electrons of Sm are held in the core, so every transition from or to them is missing, and the real crystal can absorb light below these onsets.", "The onsets share the error of HSE06's gap. In our tests on 44 magnetic insulators of 3d metals, HSE06 missed the measured gap, mostly an edge of absorption, by 0.7 eV on average, and was usually too wide.", "Coordinates of k are in the reciprocal axes of the conventional cell.", "The remaining notes are on the crystal's structure and ground state.", "Sm is calculated as trivalent, with its 4f electrons held in the core, so their moment and levels are left out. Its PAW file is pslibrary's, regenerated with an added f projector that was set by agreement with VASP.", "Sm's empty 4f level may really lie below the conduction band, and narrow the gap.", "In our tests on oxides, the gap in r²SCAN with a U missed measured ones by 0.5 eV on average, and was about as often too wide as too narrow.", "r²SCAN+U can choose the wrong magnetic order, or give one to a crystal that really has none."], "caution": "The crystal's structure or ground state is in some doubt; see the notes after the results.", "structure": {"cell": {"a": 5.534, "b": 7.648, "c": 5.35}, "sites": [["Sm", "4c", 0.0565, 0.25, 0.4862], ["Cr", "4a", 0, 0, 0], ["O", "4c", 0.475, 0.25, 0.5904], ["O", "8d", 0.205, 0.5475, 0.7027]], "relaxed_in": "r²SCAN+U (U = 1 eV on Cr)", "starting_structure": "a calculated one from the Materials Project"}, "values": {"refractive_index_at_long_wavelengths": 2.12, "electronic_permittivity": 4.51, "refractive_index_at_589_nm": 2.17, "refractive_index_at_589_nm_by_polarisation": {"along a": 2.18, "along b": 2.15, "along c": 2.17}, "birefringence_at_long_wavelengths": 0.026, "birefringence_at_589_nm": 0.029, "abbe_number": 37, "onset_of_direct_absorption_at_1_per_μm_eV": 4.68, "onset_above_band_gap_eV": 0.28, "onset_of_direct_absorption_at_10_per_μm_eV": 5.26, "direct_absorption_at_589_nm_per_μm": 0, "efficiency_of_an_ideal_solar_cell_0.5_μm_thick_by_direct_absorption_percent": 0.0}, "ground_state": {"method": "r²SCAN+U", "program": "our DFT code", "energy_above_hull_meV_per_atom": 0, "magnetic_order_without_4f_moments": "antiferromagnetic"}, "notes_on_the_results": {"notes": ["Every transition is moved up by 1.47 eV, which makes the least direct gap 4.49 eV, as in HSE06. The band gap in HSE06 is 4.40 eV, and without phonons nothing is absorbed between the two.", "The transition across r²SCAN+U's least direct gap, at the zone-boundary point k = (0.5, 0, 0.5), is forbidden or nearly so: its Kane energy 2|p|²/m is under 0.01 eV. The first transition at that point whose mean Kane energy is 1 eV or more lies 1.77 eV higher.", "Some polarisation reaches 1 per μm at 4.63 eV, and at 4.73 eV all of them do, a spread of 0.10 eV. By axis, it is first reached at 4.70 eV along a, 4.63 eV along b and 4.73 eV along c.", "Up to 11 eV, the mean ε₂, smoothed, has peaks of 0.99 at 5.3 eV, 3.7 at 6.3 eV, 5.9 at 7.6 eV and 6.9 at 9.5 eV.", "The remaining notes are on the crystal's structure and ground state.", "Learned potentials relaxed some other structures of this formula and put them higher, and DFT didn't calculate them, so one may still be lower."]}, "run_times": {"this_property": ["Our DFT code, HSE06 single point with band energies (20 atoms, 32 k-points, bands at 2 k-points, spin-polarised): 3.4 min on 16 vCPUs (AMD EPYC).", "Our DFT code, r²SCAN+U single point with independent-particle optics, 2 runs (20 atoms, 200 k-points, spin-polarised): 42 s (1 k-point for the optics, 70 empty bands) and 16 min (93 empty bands) on 16 vCPUs (AMD EPYC).", "Together these used 5.4 vCPU-hours."]}}